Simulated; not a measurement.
{"formula": "Tl2CaPbBr6", "space_group": "P2_1/c", "property": "electric field gradients and quadrupole couplings", "method": {"name": "r²SCAN+rVV10", "program": "dft", "known_error": "In our tests on 74 crystals, 83 quadrupole couplings of various elements lay typically 10% from the measured ones, and within 25% four times in five, though small ones can be far off."}, "notes": ["The gradients are for atoms at rest. Vzz is the tensor's principal value of largest size. A coupling is the size of eQVzz/h, for the isotope's tabulated quadrupole moment Q (Stone, IAEA, INDC(NDS)-0833, 2021). A site's number counts its element's sites in the structure's order.", "Spin–orbit coupling is left out, which can move the gradients at and beside Tl and Pb. In our tests it moved some heavy elements' by next to nothing, and Bi's in Bi₂Se₃ by over half.", "We haven't compared a gradient at Tl and Pb with measurement, so the known error doesn't cover it.", "The remaining notes are on the crystal's structure and ground state.", "Without spin–orbit coupling, the gap in r²SCAN+rVV10 of a halide of Tl or Pb is typically about 10% too narrow.", "With spin–orbit coupling a gap in r²SCAN+rVV10 is usually too narrow, so it needn't be nearer the real one than the gap without."], "caution": "Some of these results are doubtful; see the notes after them.", "structure": {"cell": {"a": 7.329, "b": 8.272, "c": 13.196, "beta": 123.05}, "sites": [["Tl", "4e", 0.2946, 0.0988, 0.7508], ["Ca", "2a", 0, 0, 0], ["Pb", "2d", 0.5, 0, 0.5], ["Br", "4e", 0.1162, 0.0326, 0.2446], ["Br", "4e", 0.2176, 0.6909, 0.0579], ["Br", "4e", 0.3826, 0.1768, 0.0549]], "relaxed_in": "r²SCAN+rVV10", "starting_structure": "a calculated one from the Alexandria database"}, "values": {"sites": {"Tl": {"Vzz_1e21_V_per_m2": -4.59, "asymmetry": 0.7}, "Ca": {"Vzz_1e21_V_per_m2": 0.51, "asymmetry": 0.53, "isotope": "43Ca", "quadrupole_coupling_size_MHz": 0.5, "highest_NQR_line_MHz": 0.104}, "Pb": {"Vzz_1e21_V_per_m2": 3.13, "asymmetry": 0.89}, "Br1": {"Vzz_1e21_V_per_m2": 9.77, "asymmetry": 0.91, "Vzz_axis": "towards a neighbouring Pb", "isotope": "79Br", "quadrupole_coupling_size_MHz": 72.9, "highest_NQR_line_MHz": 41.1}, "Br2": {"Vzz_1e21_V_per_m2": 10.8, "asymmetry": 0.17, "Vzz_axis": "at 22° to its shortest bond (to Ca)", "isotope": "79Br", "quadrupole_coupling_size_MHz": 80.8, "highest_NQR_line_MHz": 40.6}, "Br3": {"Vzz_1e21_V_per_m2": 12.2, "asymmetry": 0.02, "Vzz_axis": "towards a neighbouring Pb", "isotope": "79Br", "quadrupole_coupling_size_MHz": 91.3, "highest_NQR_line_MHz": 45.6}}}, "ground_state": {"method": "r²SCAN+rVV10", "program": "dft", "energy_above_hull_meV_per_atom": 26, "magnetic_order": "none"}, "notes_on_the_results": {"notes": ["By Löwdin's projections, Br1's p orbital along the axis of Vzz holds 1.74 electrons, and the two across it 1.84 each on average; Br2's p orbital along the axis of Vzz holds 1.74 electrons, and the two across it 1.84 each on average; Br3's p orbital along the axis of Vzz holds 1.73 electrons, and the two across it 1.85 each on average. These counts move charge from anions to cations, so they compare only between sites with like neighbours, and to about 0.03 electron. In our tests an imbalance of under 0.2 electron followed the gradient poorly.", "Where the asymmetry is near 1, Vzz's sign and axis say little."]}, "run_times": {"this_property": ["r²SCAN+rVV10 single point with electric field gradients (20 atoms, 60 k-points): 16 s on 16 vCPUs (Intel Xeon).", "r²SCAN+rVV10 single point (20 atoms, 60 k-points): 28 s on 16 vCPUs (Intel Xeon).", "Together these used 12 vCPU-minutes."]}}